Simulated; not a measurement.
{"formula": "MnAgAu4Al2", "space_group": "R-3m", "property": "magnetic moments under pressure", "method": {"name": "r²SCAN, from cells of slightly less and more volume with the shape and atoms relaxed, at 0 K", "program": "dft", "known_error": "In our tests of r²SCAN on three strongly magnetic metals, the net moment's fall with pressure was within 12% of the measured one in two of them, but three times too small in YFe₂, and in 29 crystals whose d ln m/d ln V was 1 or more, another meta-GGA found no magnetic order in half, and typically differed by a factor of two in the rest."}, "notes": ["The values leave out spin–orbit coupling.", "The remaining notes are on the crystal's structure and ground state.", "r²SCAN can give a metal moments that are too large, or that the real one lacks, and can choose the wrong order."], "values": {"log_moment_slope_with_log_volume": 0.4, "hydrostatic_bulk_modulus_GPa": 131}, "structure": {"cell": {"a": 4.524, "c": 22.236}, "sites": [["Mn", "3a", 0, 0, 0], ["Ag", "3b", 0, 0, 0.5], ["Au", "6c", 0, 0, 0.1203], ["Au", "6c", 0, 0, 0.3701], ["Al", "6c", 0, 0, 0.2483]], "relaxed_in": "r²SCAN", "starting_structure": "a calculated one from the Alexandria database"}, "ground_state": {"method": "r²SCAN", "program": "dft", "energy_above_hull_meV_per_atom": 38, "magnetic_order": "antiferromagnetic"}, "notes_on_the_results": {"notes": ["With 2% less and more volume (steps of 0.02 in ln V), and the shape and atoms relaxed, in the same magnetic order, the pressure changes by +2.77 and −2.48 GPa, which is a bulk modulus of 131 GPa. Each 1% of volume changes a by 0.33% and c by 0.35%.", "The integral of the spin density's size, which is 0.59 μB per atom, changes by −0.80% when squeezed and by +0.79% when stretched, so d ln m/d ln V is 0.40."]}, "run_times": {"this_property": ["r²SCAN relaxation in a fixed cell, 7 runs (16 atoms, 432 k-points, spin-polarised): from 30 s (2 steps) to 49 s (4 steps) on 16 vCPUs (AMD EPYC), summing to 4.2 min."]}}